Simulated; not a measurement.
{"formula": "TaFe5Pt6", "space_group": "Cmmm", "property": "magnetic moments under pressure", "method": {"name": "r²SCAN, from cells of slightly less and more volume with the shape and atoms relaxed, at 0 K", "program": "dft", "known_error": "In our tests of r²SCAN on three strongly magnetic metals, the net moment's fall with pressure was within 12% of the measured one in two of them, but three times too small in YFe₂, and in 29 crystals whose d ln m/d ln V was 1 or more, another meta-GGA found no magnetic order in half, and typically differed by a factor of two in the rest."}, "notes": ["The values leave out spin–orbit coupling.", "The remaining notes are on the crystal's structure and ground state.", "r²SCAN puts the magnetic metals Cr, Fe and Co too low in energy beside many of their compounds, so one that has been made can seem unstable, most of all where that element is among its competing phases.", "r²SCAN can give a metal moments that are too large, or that the real one lacks, and can choose the wrong order."], "values": {"log_moment_slope_with_log_volume": 0.5, "hydrostatic_bulk_modulus_GPa": 224}, "structure": {"cell": {"a": 3.861, "b": 11.613, "c": 7.625}, "sites": [["Ta", "2a", 0, 0, 0], ["Fe", "2d", 0, 0, 0.5], ["Fe", "4i", 0, 0.3278, 0], ["Fe", "4j", 0, 0.3361, 0.5], ["Pt", "4l", 0, 0.5, 0.2492], ["Pt", "8n", 0, 0.1674, 0.2535]], "relaxed_in": "r²SCAN", "starting_structure": "a calculated one from the Alexandria database"}, "ground_state": {"method": "r²SCAN", "program": "dft", "energy_above_hull_meV_per_atom": 10, "magnetic_order": "ferromagnetic"}, "notes_on_the_results": {"notes": ["With 2% less and more volume (steps of 0.02 in ln V), and the shape and atoms relaxed, in the same magnetic order, the pressure changes by +4.69 and −4.25 GPa, which is a bulk modulus of 224 GPa. Each 1% of volume changes a by 0.35%, b by 0.33% and c by 0.32%.", "The integral of the spin density's size, which is 1.60 μB per atom, changes by −1.03% when squeezed and by +0.96% when stretched, so d ln m/d ln V is 0.50. The net moment changes by −0.134 and +0.131 μB per formula unit."]}, "run_times": {"this_property": ["r²SCAN relaxation in a fixed cell, 6 runs (12 atoms, 540 k-points, spin-polarised): from 38 s (1 step) to 84 s (3 steps) on 16 vCPUs (Intel Xeon), summing to 6.0 min."]}}